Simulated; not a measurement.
{"formula": "GaPOS3", "space_group": "P1", "property": "band gap under pressure", "method": {"name": "r²SCAN, from cells of slightly less and more volume with the shape and atoms relaxed, at 0 K", "program": "dft", "known_error": "In our tests of r²SCAN on nine mostly stiff crystals without moments, the gap's dE/d ln V was on average 1.0 eV from the measured one and its dE/dP 7 meV per GPa, though a soft crystal's error per GPa can be many times that."}, "notes": ["The remaining notes are on the crystal's structure and ground state.", "The gap in r²SCAN is typically 20 to 30% too narrow, by our tests."], "caution": "Some of these results are doubtful; see the notes after them.", "structure": {"cell": {"a": 5.267, "b": 5.681, "c": 5.624, "alpha": 119.63, "beta": 115.01, "gamma": 91.4}, "sites": [["Ga", "1a", 0, 0, 0], ["P", "1a", 0.7671, 0.2409, 0.4839], ["O", "1a", 0.8597, 0.0136, 0.2656], ["S", "1a", 0.1234, 0.5986, 0.7836], ["S", "1a", 0.4222, 0.3528, 0.2632], ["S", "1a", 0.6344, 0.1056, 0.7001]], "relaxed_in": "r²SCAN", "starting_structure": "a calculated one from the Open Quantum Materials Database"}, "values": {"gap_slope_with_pressure_meV_per_GPa": -43.6, "gap_slope_with_log_volume_eV": 1.14, "least_direct_gap_slope_with_log_volume_eV": 0.01, "hydrostatic_bulk_modulus_GPa": 26.1}, "ground_state": {"method": "r²SCAN", "program": "dft", "energy_above_hull_meV_per_atom": 61, "band_gap_eV": 3.37, "magnetic_order": "none"}, "notes_on_the_results": {"notes": ["With 2% less and more volume (steps of 0.02 in ln V), and the shape and atoms relaxed, the pressure changes by +0.54 and −0.50 GPa, which is a bulk modulus of 26.1 GPa. Each 1% of volume changes a by 0.49%, b by 0.52% and c by 0.18%, and the angles too.", "The r²SCAN gap changes by −24 meV when squeezed and by +22 meV when stretched, so dE/d ln V is 1.14 eV and dE/dP is −43.6 meV per GPa.", "The least direct gap changes by −1 meV when squeezed and by 0 meV when stretched, so its dE/d ln V is 0.01 eV and its dE/dP is −0.4 meV per GPa.", "A slope of under 1 eV in the volume is within the method's error, so even its sign is unsure."]}, "run_times": {"this_property": ["r²SCAN relaxation in a fixed cell, 11 runs (6 atoms, 7×7×7 k-mesh): from 15 s (4 steps) to 45 s (6 steps) on 16 vCPUs (Intel Xeon), summing to 4.3 min.", "r²SCAN single point with band energies, 3 runs (6 atoms, 80 k-points, bands at 129 k-points): 28 to 29 s each on 4 vCPUs (Intel Xeon), summing to 85 s.", "Together these used 74 vCPU-minutes."]}}